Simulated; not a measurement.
{"formula": "YTiNi", "space_group": "P4/nmm", "property": "electric field gradients and quadrupole couplings", "method": {"name": "r²SCAN", "program": "our DFT code", "known_error": "In our tests on 74 crystals, 83 quadrupole couplings of various elements lay typically 10% from the measured ones, and within 25% four times in five, though small ones can be far off."}, "notes": ["The gradients are for atoms at rest. Vzz is the tensor's principal value of largest size. A coupling is the size of eQVzz/h, for the isotope's tabulated quadrupole moment Q (Stone, IAEA, INDC(NDS)-0833, 2021).", "The gradient at Ni is less sure than the known error says. In our repeats of gradients over 0.3 × 10²¹ V/m² that passed our other checks, our DFT code's and VASP's sizes differed by over a quarter at 17 of 48 sites of Ni and 12 of 44 of Ir, against 4% of all others."], "caution": "Some of these results are doubtful; see the notes after them.", "structure": {"origin_choice": 2, "cell": {"a": 4.316, "c": 6.237}, "sites": [["Y", "2c", 0.25, 0.25, 0.3726], ["Ti", "2a", 0.75, 0.25, 0], ["Ni", "2c", 0.25, 0.25, 0.8146]], "relaxed_in": "r²SCAN", "starting_structure": "a calculated one from the Alexandria database"}, "values": {"sites": {"Y": {"Vzz_1e21_V_per_m2": -1.18, "asymmetry": 0.0}, "Ti": {"Vzz_1e21_V_per_m2": 2.64, "asymmetry": 0.0, "Vzz_axis": "along c", "isotope": "49Ti", "quadrupole_coupling_size_MHz": 15.8, "highest_NQR_line_MHz": 3.38}, "Ni": {"Vzz_1e21_V_per_m2": -2.82, "asymmetry": 0.0, "isotope": "61Ni", "quadrupole_coupling_size_MHz": 11.1, "highest_NQR_line_MHz": 5.53}}}, "ground_state": {"method": "r²SCAN", "program": "our DFT code", "energy_above_hull_meV_per_atom": 0, "magnetic_order": "none"}, "notes_on_the_results": {"notes": ["At Y and Ni, a coarser mesh of k-points may change the gradient by up to a quarter, or by 0.04 × 10²¹ V/m² where it is small."]}, "run_times": {"this_property": ["Our DFT code, r²SCAN single point with electric field gradients (6 atoms, 3,388 k-points): 12 s on 16 vCPUs (AMD EPYC).", "Our DFT code, r²SCAN single point with electric field gradients (6 atoms, 1,620 k-points): 23 s on 4 vCPUs (AMD EPYC).", "Together these used 4.7 vCPU-minutes."]}}